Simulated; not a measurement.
{"formula": "Ge5Te4S", "space_group": "Imm2", "property": "orbital make-up of the electronic states", "method": {"name": "r²SCAN+rVV10, with Löwdin's projections of the states", "program": "our DFT code", "known_error": "In our tests on 61 crystals, our DFT code and VASP agreed within 0.05 eV on a centre and 1 point on a share nine times in ten, but another choice of orbitals often changes a share by 10 to 60% of itself, and typically moves a centre by 0.1 eV, or by 0.3 for an early metal's d and 0.7 for a metal's p."}, "notes": ["Our DFT code projects the states on free atoms' orbitals, made orthogonal by Löwdin's method, and our own script averages over energy, so counts and shares are approximate.", "A shell's centre is the mean energy of the middle 80% of its filled states, over all its element's atoms, and its marks are the means around their 10% and 90% points. Its count includes its share of the bonds, so a formally empty shell has one too.", "Energies are from the valence-band top, and states are counted down to −17 eV. A shell may have gaps between its marks, so its centre is a mean and needn't be a level. Weight in a distant band can pull a mark far out, and the centre too.", "The shares of the highest filled and the lowest empty state are means over any states that are degenerate with them. Those within 0.3 eV can differ, since a flatter band nearby can outweigh that state.", "The rest of the states lies in shells that aren't named, such as most elements' outer s, or in no orbital, as between the atoms.", "These states are calculated without spin–orbit coupling, which would split Te 5p, and could mix or swap the make-up of the band edges.", "The remaining notes are on the crystal's structure and ground state.", "The ground state's two gaps alone don't show whether spin–orbit coupling has inverted the bands."], "caution": "The crystal's structure or ground state is in some doubt; see the notes after the results.", "structure": {"cell": {"a": 4.07, "b": 29.217, "c": 4.345}, "sites": [["Ge", "2a", 0, 0, 0], ["Ge", "4d", 0, 0.2, 0.0633], ["Ge", "4d", 0, 0.4055, 0.0676], ["Te", "4d", 0, 0.099, 0.1328], ["Te", "4d", 0, 0.3021, 0.1307], ["S", "2b", 0, 0.5, 0.1501]], "relaxed_in": "r²SCAN+rVV10", "starting_structure": "a calculated one from the Alexandria database"}, "values": {"filled_shells": {"Ge 4s": {"electrons_per_atom": 1.9, "centre_eV": -7.65, "lower_mark_eV": -11.5, "upper_mark_eV": -1.6}, "Ge 4p": {"electrons_per_atom": 2.2, "centre_eV": null, "lower_mark_eV": null, "upper_mark_eV": -1.5}, "Te 5s": {"electrons_per_atom": 1.8, "centre_eV": -11.74, "lower_mark_eV": -13.1, "upper_mark_eV": -6.7}, "Te 5p": {"electrons_per_atom": 4.1, "centre_eV": -3.45, "lower_mark_eV": -7.7, "upper_mark_eV": -1.1}, "S 3p": {"electrons_per_atom": 4.4, "centre_eV": -3.85, "lower_mark_eV": -7.3, "upper_mark_eV": -1.8}}, "shares_within_0.3_eV_of_the_valence_band_top_percent": {"Te 5p": 53, "Ge 4s": 24, "Ge 4p": 16, "S 3p": 3, "Te 5s": 2, "the rest": 3}, "shares_within_0.3_eV_of_the_conduction_band_bottom_percent": {"Ge 4p": 74, "Te 5p": 8, "Te 5s": 4, "Ge 4s": 3, "S 3p": 2, "the rest": 9}, "shares_of_the_highest_filled_state_percent": {"Te 5p": 63, "Ge 4s": 28, "Ge 4p": 4, "Te 5s": 1, "the rest": 3}, "shares_of_the_lowest_empty_state_percent": {"Ge 4p": 77, "Te 5p": 8, "Te 5s": 2, "Ge 4s": 1, "the rest": 12}}, "ground_state": {"method": "r²SCAN+rVV10", "program": "our DFT code", "energy_above_hull_meV_per_atom": 73, "magnetic_order": "none"}, "notes_on_the_results": {"notes": ["Part of Ge 4p lies far down, among the s bands, which pull its lower mark down to −11.2 eV, and can pull its centre too, which comes out at −4.23 eV, so neither is given as a value.", "The remaining notes are on the crystal's structure and ground state.", "In r²SCAN+rVV10, a gap as narrow as this crystal's is often half the real one, or less."]}, "run_times": {"this_property": ["Our DFT code, r²SCAN+rVV10 single point with density of states (10 atoms, 7×7×7 k-mesh, 14×14×14 k-mesh for the density of states): 98 s on 16 vCPUs (AMD EPYC)."]}}